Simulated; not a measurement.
{"material": "Ge/In₀.₆₂₅Ga₀.₃₇₅P on Ge(110)", "family": "junctions between semiconductors of different families", "design": {"substrate": "Ge", "face": "110", "first": "Ge", "second": "In0.625Ga0.375P"}, "junction": "Ge/In₀.₆₂₅Ga₀.₃₇₅P on Ge(110)", "substrate": "Ge", "face": "110", "method": "VASP. Each layer is strained to the substrate's lattice and relaxed in r²SCAN+rVV10. Its band edges are HSE06's, plus the shift that spin–orbit coupling gives the valence edge in r²SCAN. A superlattice of the two, relaxed in r²SCAN, lines them up. An alloy's conduction edge is the centre of its lowest unfolded valley. Its valence edge comes from the centre of its cell's three top levels, split again by the standard three-band formula, with its parents' calculated splitting under this strain and the cell's own strength of spin–orbit coupling.", "check_against_measurements": {"summary": "Against 14 measured junctions between families, the barrier for holes missed by 0.38 eV on average and by up to 0.75. Ten have germanium or its tin alloy as one side, six of them from one laboratory, and all ten steps came out too large in size. Only two join a III–V to a II–VI, and both came out about 0.2 eV too small. The other two, with silicon and copper chloride, came out 0.6 eV too small, and silicon-rich layers were left out of these rules after that was seen. Ten were measured on (001), where the offset depends on the interface's make-up, and all were calculated on (110). Barriers for electrons missed by 0.34 on average, their changes were no better than predicting none, and the gaps weren't scored.", "properties": {"barrier for holes": {"bar": "missed, with values 0.38 eV off on average against a bar of 0.34, though its error in a change is 0.17 where predicting no change has 0.49", "least_change_taken_as_resolved": "0.65 eV"}}, "failed": {"barrier for electrons": "an error in a change of 0.34 eV, against a bar of 0.17 and 0.33 for predicting no change"}}, "limits": "The atoms are at rest and the interfaces abrupt. Each layer is taken as coherent and uniform, whether or not it could be grown so. This method's gaps are mostly too small, by up to about 0.3 eV in cubic III–V compounds, 0.5 in cubic II–VI ones and 0.9 in ZnO, so it can close a narrow gap that is really open. Real interfaces between families mix and dope each other, which is left out. Against the centre of the top levels in cells of 256 atoms, in r²SCAN without spin–orbit coupling, an alloy's valence edge was mostly within 0.04 eV, but up to 0.12 too low in alloys of very unlike anions, whose highest, partly localised level lay up to 0.18 above it. The small cell also mixes the valleys, so the conduction edge can lie 0.3 eV above the cell's lowest level, and is then uncertain by about 0.1.", "definition": "A barrier is the step in energy that a carrier meets in passing from the first layer into the second, as the mean of the superlattice's two interfaces. For electrons it is the second layer's conduction edge less the first's, and for holes the first layer's valence edge less the second's.", "barriers_eV": {"HSE06": {"electrons": 0.127, "holes": 0.839}, "HSE06 with spin–orbit coupling": {"electrons": 0.127, "holes": 0.918}}, "alignment_as_calculated": "of type I, with both carriers in the first layer, though its smaller barrier is near enough to zero for the method's error to change the type", "first_layer": {"material": "Ge", "cell": "four atoms", "unstrained_a_by_Vegards_law_A": 5.65, "mean_strain_in_plane_percent": 0.0, "strain_along_growth_axis_percent": -0.0, "mean_tensile_stress_in_plane_GPa": -0.1, "mean_bond_lengths_A": {"Ge–Ge": 2.447}, "band_gap_eV": {"HSE06": 0.812, "HSE06 with spin–orbit coupling": 0.716}, "HSE06_valleys_above_conduction_edge_eV": {"L": [-0.0, -0.0, 0.0, 0.0], "Γ": [0.09], "Δ": [0.24, 0.24, 0.24], "X": [0.44, 0.44, 0.44]}, "r2SCAN_splitting_of_top_two_valence_bands_eV": 0.0, "structure_before_relaxing": {"cell_A": [[3.995, 0.0, 0.0], [0.0, 5.65, 0.0], [0.0, 0.0, 3.995]], "symbols": ["Ge", "Ge", "Ge", "Ge"], "positions_A": [[0.0, 0.0, 0.999], [0.0, 1.412, 2.996], [1.998, 2.825, 2.996], [1.998, 4.238, 0.999]]}, "structure_after_relaxing": {"cell_A": [[3.995, 0.0, 0.0], [0.0, 5.65, 0.0], [0.0, 0.0, 3.995]], "symbols": ["Ge", "Ge", "Ge", "Ge"], "positions_A": [[0.0, 0.0, 0.999], [0.0, 1.412, 2.996], [1.998, 2.825, 2.996], [1.998, 4.238, 0.999]]}}, "second_layer": {"material": "In0.625Ga0.375P", "cell": "one special quasirandom structure of 32 atoms", "unstrained_a_by_Vegards_law_A": 5.716, "mean_strain_in_plane_percent": -1.15, "strain_along_growth_axis_percent": 0.78, "mean_tensile_stress_in_plane_GPa": -1.8, "mean_bond_lengths_A": {"Ga–P": 2.373, "In–P": 2.52}, "band_gap_eV": {"HSE06": 1.778, "HSE06 with spin–orbit coupling": 1.761}, "HSE06_valleys_above_conduction_edge_eV": {"Γ": [0.0], "X": [0.48, 0.48, 0.28], "Δ": [0.52, 0.52, 0.31], "L": [0.52, 0.51, 0.34, 0.34]}, "splitting_of_top_two_valence_bands_from_its_parents_under_this_strain_eV": 0.051, "small_cells_own_highest_level_above_the_valence_edge_eV": 0.019, "structure_before_relaxing": {"cell_A": [[7.99, 0.0, 0.0], [0.0, 11.3, 0.0], [0.0, 0.0, 8.14]], "symbols": ["In", "P", "In", "P", "In", "P", "In", "P", "In", "P", "In", "P", "Ga", "P", "Ga", "P", "In", "P", "In", "P", "Ga", "P", "In", "P", "Ga", "P", "In", "P", "Ga", "P", "Ga", "P"], "positions_A": [[0.0, 0.0, 1.018], [0.0, 1.412, 3.053], [1.998, 2.825, 3.053], [1.998, 4.238, 1.018], [0.0, 0.0, 5.088], [0.0, 1.412, 7.123], [1.998, 2.825, 7.123], [1.998, 4.238, 5.088], [0.0, 5.65, 1.018], [0.0, 7.062, 3.053], [1.998, 8.475, 3.053], [1.998, 9.888, 1.018], [0.0, 5.65, 5.088], [0.0, 7.062, 7.123], [1.998, 8.475, 7.123], [1.998, 9.888, 5.088], [3.995, 0.0, 1.018], [3.995, 1.412, 3.053], [5.993, 2.825, 3.053], [5.993, 4.238, 1.018], [3.995, 0.0, 5.088], [3.995, 1.412, 7.123], [5.993, 2.825, 7.123], [5.993, 4.238, 5.088], [3.995, 5.65, 1.018], [3.995, 7.062, 3.053], [5.993, 8.475, 3.053], [5.993, 9.888, 1.018], [3.995, 5.65, 5.088], [3.995, 7.062, 7.123], [5.993, 8.475, 7.123], [5.993, 9.888, 5.088]]}, "structure_after_relaxing": {"cell_A": [[7.99, 0.0, 0.0], [0.0, 11.3, 0.0], [0.0, 0.0, 8.147]], "symbols": ["In", "P", "In", "P", "In", "P", "In", "P", "In", "P", "In", "P", "Ga", "P", "Ga", "P", "In", "P", "In", "P", "Ga", "P", "In", "P", "Ga", "P", "In", "P", "Ga", "P", "Ga", "P"], "positions_A": [[-0.0, -0.048, 0.981], [-0.0, 1.399, 3.053], [2.037, 2.881, 3.098], [2.106, 4.318, 1.013], [-0.0, -0.043, 5.127], [0.0, 1.462, 7.13], [2.038, 2.897, 7.093], [1.997, 4.434, 5.105], [0.0, 5.719, 0.98], [0.0, 6.999, 3.161], [2.036, 8.441, 3.088], [1.997, 9.732, 0.913], [0.0, 5.727, 5.124], [-0.0, 7.161, 7.014], [2.033, 8.427, 7.09], [2.103, 9.848, 5.193], [3.995, -0.048, 0.988], [3.995, 1.277, 3.174], [5.953, 2.881, 3.098], [5.884, 4.318, 1.013], [3.995, -0.058, 5.136], [3.995, 1.339, 7.019], [5.952, 2.897, 7.093], [5.994, 4.434, 5.105], [3.995, 5.701, 0.984], [3.995, 6.89, 3.048], [5.954, 8.441, 3.088], [5.993, 9.732, 0.913], [3.995, 5.715, 5.116], [3.995, 7.051, 7.122], [5.957, 8.427, 7.09], [5.887, 9.848, 5.193]]}}, "superlattice_before_relaxing": {"cell_A": [[7.99, 0.0, 0.0], [0.0, 11.3, 0.0], [0.0, 0.0, 32.274]], "symbols": ["Ge", "Ge", "Ge", "Ge", "Ge", "Ge", "Ge", "Ge", "Ge", "Ge", "Ge", "Ge", "Ge", "Ge", "Ge", "Ge", "Ge", "Ge", "Ge", "Ge", "Ge", "Ge", "Ge", "Ge", "Ge", "Ge", "Ge", "Ge", "Ge", "Ge", "Ge", "Ge", "Ge", "Ge", "Ge", "Ge", "Ge", "Ge", "Ge", "Ge", "Ge", "Ge", "Ge", "Ge", "Ge", "Ge", "Ge", "Ge", "Ge", "Ge", "Ge", "Ge", "Ge", "Ge", "Ge", "Ge", "Ge", "Ge", "Ge", "Ge", "Ge", "Ge", "Ge", "Ge", "In", "P", "In", "P", "In", "P", "In", "P", "In", "P", "In", "P", "Ga", "P", "Ga", "P", "In", "P", "In", "P", "Ga", "P", "In", "P", "Ga", "P", "In", "P", "Ga", "P", "Ga", "P", "In", "P", "In", "P", "In", "P", "In", "P", "In", "P", "In", "P", "Ga", "P", "Ga", "P", "In", "P", "In", "P", "Ga", "P", "In", "P", "Ga", "P", "In", "P", "Ga", "P", "Ga", "P"], "positions_A": [[7.99, 0.0, 0.999], [7.99, 1.412, 2.996], [1.998, 2.825, 2.996], [1.998, 4.238, 0.999], [7.99, 0.0, 4.994], [7.99, 1.412, 6.992], [1.998, 2.825, 6.992], [1.998, 4.238, 4.994], [7.99, 0.0, 8.989], [7.99, 1.412, 10.987], [1.998, 2.825, 10.987], [1.998, 4.238, 8.989], [7.99, 0.0, 12.984], [7.99, 1.412, 14.982], [1.998, 2.825, 14.982], [1.998, 4.238, 12.984], [7.99, 5.65, 0.999], [7.99, 7.062, 2.996], [1.998, 8.475, 2.996], [1.998, 9.888, 0.999], [7.99, 5.65, 4.994], [7.99, 7.062, 6.992], [1.998, 8.475, 6.992], [1.998, 9.888, 4.994], [7.99, 5.65, 8.989], [7.99, 7.062, 10.987], [1.998, 8.475, 10.987], [1.998, 9.888, 8.989], [7.99, 5.65, 12.984], [7.99, 7.062, 14.982], [1.998, 8.475, 14.982], [1.998, 9.888, 12.984], [3.995, 0.0, 0.999], [3.995, 1.412, 2.996], [5.993, 2.825, 2.996], [5.993, 4.238, 0.999], [3.995, 0.0, 4.994], [3.995, 1.412, 6.992], [5.993, 2.825, 6.992], [5.993, 4.238, 4.994], [3.995, 0.0, 8.989], [3.995, 1.412, 10.987], [5.993, 2.825, 10.987], [5.993, 4.238, 8.989], [3.995, 0.0, 12.984], [3.995, 1.412, 14.982], [5.993, 2.825, 14.982], [5.993, 4.238, 12.984], [3.995, 5.65, 0.999], [3.995, 7.062, 2.996], [5.993, 8.475, 2.996], [5.993, 9.888, 0.999], [3.995, 5.65, 4.994], [3.995, 7.062, 6.992], [5.993, 8.475, 6.992], [5.993, 9.888, 4.994], [3.995, 5.65, 8.989], [3.995, 7.062, 10.987], [5.993, 8.475, 10.987], [5.993, 9.888, 8.989], [3.995, 5.65, 12.984], [3.995, 7.062, 14.982], [5.993, 8.475, 14.982], [5.993, 9.888, 12.984], [7.99, 11.252, 16.962], [7.99, 1.399, 19.033], [2.037, 2.881, 19.079], [2.106, 4.318, 16.994], [7.99, 11.257, 21.108], [0.0, 1.462, 23.111], [2.038, 2.897, 23.073], [1.997, 4.434, 21.086], [0.0, 5.719, 16.96], [0.0, 6.999, 19.142], [2.036, 8.441, 19.069], [1.997, 9.732, 16.894], [0.0, 5.727, 21.104], [0.0, 7.161, 22.995], [2.033, 8.427, 23.071], [2.103, 9.848, 21.174], [3.995, 11.252, 16.968], [3.995, 1.277, 19.154], [5.953, 2.881, 19.079], [5.884, 4.318, 16.994], [3.995, 11.242, 21.116], [3.995, 1.339, 23.0], [5.952, 2.897, 23.073], [5.994, 4.434, 21.086], [3.995, 5.701, 16.965], [3.995, 6.89, 19.029], [5.954, 8.441, 19.069], [5.993, 9.732, 16.894], [3.995, 5.715, 21.097], [3.995, 7.051, 23.103], [5.957, 8.427, 23.071], [5.887, 9.848, 21.174], [7.99, 11.252, 25.109], [7.99, 1.399, 27.18], [2.037, 2.881, 27.225], [2.106, 4.318, 25.141], [7.99, 11.257, 29.254], [0.0, 1.462, 31.257], [2.038, 2.897, 31.22], [1.997, 4.434, 29.232], [0.0, 5.719, 25.107], [0.0, 6.999, 27.288], [2.036, 8.441, 27.215], [1.997, 9.732, 25.041], [0.0, 5.727, 29.251], [0.0, 7.161, 31.141], [2.033, 8.427, 31.217], [2.103, 9.848, 29.32], [3.995, 11.252, 25.115], [3.995, 1.277, 27.301], [5.953, 2.881, 27.225], [5.884, 4.318, 25.141], [3.995, 11.242, 29.263], [3.995, 1.339, 31.146], [5.952, 2.897, 31.22], [5.994, 4.434, 29.232], [3.995, 5.701, 25.112], [3.995, 6.89, 27.175], [5.954, 8.441, 27.215], [5.993, 9.732, 25.04], [3.995, 5.715, 29.243], [3.995, 7.051, 31.249], [5.957, 8.427, 31.217], [5.887, 9.848, 29.321]]}, "superlattice_after_relaxing": {"cell_A": [[7.99, 0.0, 0.0], [0.0, 11.3, 0.0], [0.0, 0.0, 32.274]], "symbols": ["Ge", "Ge", "Ge", "Ge", "Ge", "Ge", "Ge", "Ge", "Ge", "Ge", "Ge", "Ge", "Ge", "Ge", "Ge", "Ge", "Ge", "Ge", "Ge", "Ge", "Ge", "Ge", "Ge", "Ge", "Ge", "Ge", "Ge", "Ge", "Ge", "Ge", "Ge", "Ge", "Ge", "Ge", "Ge", "Ge", "Ge", "Ge", "Ge", "Ge", "Ge", "Ge", "Ge", "Ge", "Ge", "Ge", "Ge", "Ge", "Ge", "Ge", "Ge", "Ge", "Ge", "Ge", "Ge", "Ge", "Ge", "Ge", "Ge", "Ge", "Ge", "Ge", "Ge", "Ge", "In", "P", "In", "P", "In", "P", "In", "P", "In", "P", "In", "P", "Ga", "P", "Ga", "P", "In", "P", "In", "P", "Ga", "P", "In", "P", "Ga", "P", "In", "P", "Ga", "P", "Ga", "P", "In", "P", "In", "P", "In", "P", "In", "P", "In", "P", "In", "P", "Ga", "P", "Ga", "P", "In", "P", "In", "P", "Ga", "P", "In", "P", "Ga", "P", "In", "P", "Ga", "P", "Ga", "P"], "positions_A": [[7.99, 0.017, 0.994], [7.99, 1.543, 2.936], [1.997, 2.971, 2.989], [2.006, 4.394, 1.017], [7.99, 0.158, 4.96], [7.99, 1.565, 6.962], [1.999, 2.972, 6.997], [1.998, 4.363, 4.994], [7.99, 0.14, 8.948], [7.99, 1.543, 10.948], [1.995, 2.963, 10.982], [1.997, 4.387, 8.989], [7.99, 0.151, 12.957], [7.99, 1.564, 14.941], [2.016, 2.94, 14.925], [2.001, 4.404, 12.965], [7.99, 5.793, 0.962], [7.99, 7.223, 2.956], [1.995, 8.629, 2.996], [1.997, 9.895, 0.919], [7.99, 5.776, 4.939], [7.99, 7.202, 6.936], [1.999, 8.617, 6.972], [1.996, 10.045, 4.983], [7.99, 5.801, 8.944], [7.99, 7.214, 10.938], [1.995, 8.627, 10.987], [1.998, 10.029, 8.975], [7.99, 5.806, 12.929], [7.99, 7.167, 14.943], [2.018, 8.53, 14.952], [2.005, 10.036, 13.0], [3.995, 0.014, 0.949], [3.995, 1.546, 2.902], [5.994, 2.971, 2.989], [5.984, 4.394, 1.017], [3.995, 0.156, 4.934], [3.995, 1.56, 6.945], [5.991, 2.972, 6.997], [5.992, 4.363, 4.994], [3.995, 0.142, 8.939], [3.995, 1.553, 10.937], [5.995, 2.963, 10.982], [5.993, 4.387, 8.989], [3.995, 0.149, 12.934], [3.995, 1.526, 14.935], [5.974, 2.94, 14.925], [5.99, 4.404, 12.965], [3.995, 5.799, 0.977], [3.995, 7.235, 2.966], [5.995, 8.629, 2.996], [5.993, 9.895, 0.919], [3.995, 5.778, 4.946], [3.995, 7.199, 6.951], [5.992, 8.617, 6.972], [5.994, 10.045, 4.983], [3.995, 5.802, 8.968], [3.995, 7.22, 10.967], [5.995, 8.627, 10.987], [5.992, 10.029, 8.975], [3.995, 5.809, 12.964], [3.995, 7.09, 15.047], [5.973, 8.53, 14.952], [5.986, 10.036, 13.0], [7.99, 11.253, 16.961], [7.99, 1.272, 19.106], [2.037, 2.736, 19.08], [2.096, 4.138, 16.939], [7.99, 11.098, 21.15], [-0.0, 1.313, 23.144], [2.036, 2.752, 23.072], [1.996, 4.298, 21.085], [0.0, 5.58, 16.999], [-0.0, 6.846, 19.182], [2.039, 8.288, 19.073], [1.999, 9.718, 16.968], [0.0, 5.593, 21.15], [0.0, 7.014, 23.045], [2.033, 8.282, 23.092], [2.105, 9.69, 21.189], [3.995, 11.26, 17.01], [3.995, 1.153, 19.25], [5.953, 2.736, 19.08], [5.895, 4.138, 16.939], [3.995, 11.091, 21.175], [3.995, 1.192, 23.05], [5.954, 2.752, 23.072], [5.994, 4.298, 21.085], [3.995, 5.553, 16.982], [3.995, 6.719, 19.058], [5.951, 8.288, 19.073], [5.992, 9.718, 16.968], [3.995, 5.578, 21.135], [3.995, 6.908, 23.136], [5.958, 8.282, 23.092], [5.885, 9.69, 21.189], [7.99, 11.115, 25.15], [7.99, 1.27, 27.22], [2.038, 2.747, 27.232], [2.106, 4.171, 25.142], [7.99, 11.112, 29.281], [0.0, 1.29, 31.319], [2.025, 2.783, 31.28], [1.997, 4.276, 29.25], [-0.0, 5.57, 25.154], [-0.0, 6.848, 27.343], [2.035, 8.289, 27.212], [1.997, 9.594, 25.055], [-0.0, 5.572, 29.31], [-0.0, 7.035, 31.214], [2.014, 8.379, 31.252], [2.097, 9.709, 29.299], [3.995, 11.114, 25.168], [3.995, 1.146, 27.349], [5.953, 2.747, 27.232], [5.885, 4.171, 25.142], [3.995, 11.095, 29.302], [3.995, 1.203, 31.2], [5.965, 2.783, 31.28], [5.994, 4.276, 29.25], [3.995, 5.551, 25.132], [3.995, 6.737, 27.192], [5.955, 8.289, 27.212], [5.993, 9.594, 25.055], [3.995, 5.564, 29.259], [3.995, 7.009, 31.207], [5.976, 8.379, 31.252], [5.893, 9.709, 29.299]]}, "run_times": ["r²SCAN+rVV10 relaxation of a strained layer in VASP, 2 runs (4 to 32 atoms): 65 to 1,441 s each on 16 vCPUs (AMD EPYC, Intel Xeon).", "r²SCAN and HSE06 levels of a strained layer in VASP, 2 runs (4 to 32 atoms): 246 to 1,908 s each on 16 vCPUs (Intel Xeon).", "r²SCAN levels of a strained layer, without and with spin–orbit coupling, in VASP, 2 runs (4 to 32 atoms): 62 to 459 s each on 16 vCPUs (AMD EPYC, Intel Xeon).", "r²SCAN relaxation of the superlattice in VASP (128 atoms): 1,553 s on 60 vCPUs (Intel Xeon)."]}